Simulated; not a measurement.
{"formula": "BaMg3Al", "space_group": "P2_1/m", "property": "Bader charges", "method": {"name": "r²SCAN, with Bader's analysis of the density", "program": "our DFT code", "known_error": "In our tests on over 100 crystals, our DFT code's and VASP's mean charges of an element differed by 0.01 e in the median, and by about 0.3 e at most, in perchlorates, where our DFT code's match a calculation with all the electrons."}, "notes": ["Sites are numbered by element in the order of the structure's list, and are given only where an element's atoms differ by 0.05 e or more.", "A Bader charge is not an oxidation state: in a salt it's usually smaller, and in an alloy it also counts how the atoms share the space.", "Our own script averages the atoms' charges, and gives any maximum of the density on a bond between two like atoms of a non-metal or metalloid to those atoms.", "Electrons between the atoms, as in an electride, count as an atom's unless the density has a maximum there."], "values": {"mean_charges_e": {"Ba": 1.01, "Mg": 0.71, "Al": -3.13}, "charges_of_unlike_sites_e": {"Mg1": 0.14, "Mg2": 0.9, "Mg3": 1.08}, "mean_basin_volumes_Å3": {"Ba": 33.4, "Mg": 18.8, "Al": 54.0}}, "structure": {"cell": {"a": 7.955, "b": 4.759, "c": 8.029, "beta": 108.79}, "sites": [["Ba", "2e", 0.1957, 0.25, 0.1689], ["Mg", "2e", 0.0912, 0.25, 0.6322], ["Mg", "2e", 0.652, 0.25, 0.1111], ["Mg", "2e", 0.6637, 0.25, 0.4807], ["Al", "2e", 0.467, 0.25, 0.734]], "relaxed_in": "r²SCAN", "starting_structure": "a calculated one from the Alexandria database"}, "ground_state": {"method": "r²SCAN", "program": "our DFT code", "energy_above_hull_meV_per_atom": 58, "magnetic_order": "none"}, "run_times": {"this_property": ["Our DFT code, r²SCAN single point with Bader charges (10 atoms, 320 k-points): 12 s on 16 vCPUs (AMD EPYC)."]}}